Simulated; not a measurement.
{"formula": "Ti3Fe4Ge4", "space_group": "Immm", "property": "magnetic ground state among collinear orders", "method": {"name": "r²SCAN", "program": "dft", "known_error": "On metals of V to Ni other than oxides and halides in our tests, it told rightly whether a magnet has a net moment or is an antiferromagnet in 82 of 96, made strong magnets' net moments 14% too large on average, and gave moments to 13 of 22 that have no magnetic order. Its competing phases and elements may have used any of our builds. Put on one zero, their energies agreed within 0.13 meV per atom in nine of ten, but about one magnetic run in fifty ended in another state."}, "notes": ["The moments are spins alone, and a site's is that within a sphere whose radius is about 0.4 of its atom's shortest bond.", "r²SCAN puts the magnetic metals Cr, Fe and Co too low in energy beside many of their compounds, so one that has been made can seem unstable, most of all where that element is among its competing phases.", "Plain r²SCAN's moments in the antiferromagnetic metals that we tested were about right where the measured ones are large, but 1 to 2 μB too high where those are about 2 μB or less. Plain r²SCAN also gives moments, small or large, to many metals that have no magnetic order."], "caution": "Some of these results are doubtful; see the notes after them.", "values": {"magnetic_order": "antiferromagnetic", "kind_of_order_is_decided_in_this_method": true, "net_moment_μB_per_formula_unit": 0.0, "site_moments_μB": {"Fe": [2.38, -2.38]}, "list_of_orders": [{"order": "the ground state's order (spins opposed in none of the Fe–Fe pairs at 2.67 Å, all at 2.89 Å and all at 4.52 Å)", "energy_meV_per_magnetic_atom": -34}, {"order": "spins opposed in none of the Fe–Fe pairs at 2.67 Å, all at 2.89 Å and none at 4.52 Å", "energy_meV_per_magnetic_atom": -10.1}, {"order": "parallel spins", "energy_meV_per_magnetic_atom": 0}, {"order": "spins opposed in none of the Fe–Fe pairs at 2.67 Å, none at 2.89 Å and all at 4.52 Å", "energy_meV_per_magnetic_atom": 26}, {"order": "spins opposed in all of the Fe–Fe pairs at 2.67 Å, none at 2.89 Å and all at 4.52 Å", "energy_meV_per_magnetic_atom": 104}]}, "structure": {"cell": {"a": 3.537, "b": 6.959, "c": 12.862}, "sites": [["Ti", "2a", 0, 0, 0], ["Ti", "4j", 0.5, 0, 0.3802], ["Fe", "8l", 0, 0.2921, 0.3243], ["Ge", "4h", 0, 0.1954, 0.5], ["Ge", "4i", 0, 0, 0.2196]], "relaxed_in": "r²SCAN", "starting_structure": "a calculated one from the Alexandria database"}, "ground_state": {"method": "r²SCAN", "program": "dft", "energy_above_hull_meV_per_atom": 101}, "notes_on_the_results": {"notes": ["By their coarse meshes of k-points, the list's energies can be several meV off.", "Spins are parallel out to 2.67 Å, and opposed in all of the Fe–Fe pairs at 2.89 Å and in none at 3.54 Å.", "This is the lowest state found from 31 collinear starts. The list's distances and energies, per Fe, are from rougher runs with fewer k-points, on one structure close to the final one. With the two compared states relaxed and with the full k-points, this state lies 18.3 meV per Fe below the state whose large Fe spins are parallel. The list leaves out further states, from +92 up."]}}